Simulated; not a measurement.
{"formula": "CdTeO3", "space_group": "P2_1/c", "property": "relaxed structure and formation energy", "method": {"name": "r²SCAN", "program": "our DFT code", "known_error": "On oxides and halides in our tests, it missed measured formation enthalpies by 0.07 eV per atom and volumes by 1% on average. Its competing phases and elements may have used any of our builds. Put on one zero, their energies agreed within 0.13 meV per atom in nine of ten, but about one magnetic run in fifty ended in another state."}, "notes": ["A learned potential took the relaxation's first steps, and DFT finished it. No distortion of lower symmetry was looked for, except any that an order of spins or orbitals brings, so the crystal may be unstable against one.", "The values with spin–orbit coupling rest on a further run, with no atom moved. All the others leave it out. In our tests on six compounds, our DFT code and VASP differed by 0.01 eV per atom on average in the coupling's effect on the formation energy.", "The hull is built from a list of measured and predicted phases of these elements, in the same method. Most of those were relaxed by a learned potential and then loosely by DFT, which in a few left the potential's cell as it was.", "A label such as Cd1 counts that element's sites, in the structure's order.", "The formation energy is relative to hcp Cd, trigonal Te and O₂ molecules.", "The gap in r²SCAN is typically 20 to 30% too narrow, by our tests."], "values": {"formation_energy_eV_per_atom": -1.24, "energy_above_hull_meV_per_atom": 0, "cohesive_energy_eV_per_atom": 3.61, "band_gap_eV": 3.49, "gap_is_direct": false, "least_direct_gap_eV": 3.62, "density_g_per_cm3": 6.3, "volume_Å3_per_atom": 15.17, "magnetic_order": "none", "formation_energy_with_spin_orbit_eV_per_atom": -1.227, "band_gap_with_spin_orbit_eV": 3.47, "least_direct_gap_with_spin_orbit_eV": 3.6, "dimensions_of_bonding": 3, "is_polar": false, "nearest_neighbours_Å": {"Te–O": 1.87, "Cd–O": 2.21}, "neighbours": {"Cd1 and Cd2": "6 O at 2.21 to 2.46 Å", "Te1 and Te2": "3 O at 1.87 to 1.93 Å [TeO₃ trigonal pyramid]", "O1": "1 Te at 1.93 Å and 3 Cd (1 at 2.31, 1 at 2.34 and 1 at 2.44 Å)", "O2, O3, O5 and O6": "1 Te at 1.88 to 1.91 Å and 2 Cd at 2.21 to 2.46 Å", "O4": "1 Te at 1.87 Å and 1 Cd at 2.36 Å (Te–O–Cd 117°)"}, "shortest_distances_of_other_pairs_Å": {"Cd–Cd": 3.58}, "lowest_mixture_of_other_formulas": [{"formula": "Cd2Te3O8", "space_group": "C2/c", "share_of_atoms": 0.709, "formation_energy_eV_per_atom": -1.21, "structure_is_by_analogy": true}, {"formula": "Cd3TeO6", "space_group": "R-3", "share_of_atoms": 0.273, "formation_energy_eV_per_atom": -1.315, "structure_is_from": "OQMD"}, {"formula": "CdTe", "space_group": "F-43m", "share_of_atoms": 0.018, "formation_energy_eV_per_atom": -0.568, "structure_is_from": "the Materials Project"}], "energy_above_that_mixture_meV_per_atom": -13}, "measured": ["Measured on CdTeO3 (phase not stated): band gap 3.9 eV (direct).", "Measured on CdTeO3 (cubic): density 5.99 g/cm³.", "Measured on CdTeO3 (amorphous): formation enthalpy -618 kJ/mol, or -1.28 eV/atom.", "Measured on CdTeO3 (phase not stated): formation enthalpy -645.6 kJ/mol (crystalline).", "Measured on CdTeO3 (amorphous): formation enthalpy -618 kJ/mol.", "Measured on CdTeO3 (Pnma): volume 14.95 Å³/atom (293 K, diffraction)."], "structure": {"cell": {"a": 7.836, "b": 11.329, "c": 7.474, "beta": 113.82}, "sites": [["Cd", "4e", 0.0044, 0.2335, 0.479], ["Cd", "4e", 0.2692, 0.0071, 0.807], ["Te", "4e", 0.1653, 0.5008, 0.7609], ["Te", "4e", 0.4964, 0.744, 0.3747], ["O", "4e", 0.0047, 0.63, 0.7593], ["O", "4e", 0.0487, 0.5893, 0.3865], ["O", "4e", 0.1912, 0.0747, 0.4946], ["O", "4e", 0.299, 0.1817, 0.1623], ["O", "4e", 0.3006, 0.6693, 0.1662], ["O", "4e", 0.4898, 0.6256, 0.5535]], "relaxed_in": "r²SCAN", "before_relaxation": {"source": "a calculated one from the Materials Project", "space_group": "P2_1/c", "cell": {"a": 7.832, "b": 11.307, "c": 7.452, "beta": 113.55}, "sites": [["Cd", "4e", 0.0026, 0.2331, 0.475], ["Cd", "4e", 0.269, 0.0085, 0.8085], ["Te", "4e", 0.1675, 0.5004, 0.7604], ["Te", "4e", 0.4963, 0.7447, 0.3759], ["O", "4e", 0.0073, 0.6293, 0.7623], ["O", "4e", 0.047, 0.5896, 0.3852], ["O", "4e", 0.1946, 0.0758, 0.4943], ["O", "4e", 0.2987, 0.1798, 0.1578], ["O", "4e", 0.3026, 0.6685, 0.1684], ["O", "4e", 0.4884, 0.6273, 0.5571]]}}, "notes_on_the_results": {"notes": ["Through its 6 O, Cd1 shares an edge with 1 Cd, and corners with 5 Cd (Cd–O–Cd 102 to 142°) and 6 Te. Through its 6 O, Cd2 shares edges with 2 Cd and 2 Te, and corners with 3 Cd (Cd–O–Cd 102 to 142°) and 2 Te. Through its 3 O, Te1 shares an edge with 1 Cd, and corners with 5 Cd. Through its 3 O, Te2 shares an edge with 1 Cd, and corners with 3 Cd.", "Another structure of this formula, a measured one (COD 7041643) in space group Pnma, is level with the crystal, and has nearly the same volume.", "The relaxed crystal is itself among the listed phases, one from the Materials Project, and the Materials Project or the COD lists a sample in its space group.", "No moments survive from a start with parallel spins.", "The band gap is indirect, from Γ to a point near k = (0.31, 0, −0.33). The least direct gap lies at a point near k = (0.16, 0, −0.19). Here k is in the reciprocal axes of the conventional cell."]}, "run_times": {"relaxation_and_ground_state": ["The learned potential PET-MAD, first guess at the structure, which DFT may not use (40 atoms): 11 s on 4 vCPUs (Intel Xeon).", "Our DFT code, r²SCAN single point, 2 runs (40 atoms): 16 s (20 k-points, spin-polarised) and 25 s (72 k-points) on 16 vCPUs.", "Our DFT code, r²SCAN single point (40 atoms, 12 k-points): 26 s on 4 vCPUs (Intel Xeon).", "Our DFT code, r²SCAN relaxation (40 atoms, 20 k-points, 7 steps): 19 s on 16 vCPUs (Intel Xeon).", "Our DFT code, r²SCAN single point with band energies, 4 runs (40 atoms, 20 k-points): from 10 s (bands at 10 k-points) to 39 s (bands at 27 k-points) on 16 vCPUs, summing to 97 s.", "Our DFT code, r²SCAN+SOC single point with band energies (40 atoms, 12 k-points, bands at 16 k-points): 77 s on 16 vCPUs (Intel Xeon).", "Together these used 65 vCPU-minutes."]}}